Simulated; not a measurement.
{"material": "amorphous SiO₂/largely crystalline HfO₂ with an oxide layer of 50% Ce and 50% Sn", "family": "dipole layers between amorphous silica and largely crystalline hafnia", "design": {"dopant": "Sn", "codopant": "Ce", "share": 50}, "added_cations_1e14_per_cm2": {"Ce": 3.63, "Sn": 3.63}, "method": "Learned potentials made this structure. NEP89 quenched the two films, and PET-MAD relaxed them, and then, with every mass set to 25 u, melted the middle of the stack at 5000 K, held it at 3200 K for 4.5 ps, cooled it to 1400 K in 9 ps and then to 100 K, and relaxed it. r²SCAN at 500 eV (PAW, Γ point, dipole correction) then relaxed it for up to 12 steps, towards 0.12 eV/Å. Atoms tagged 0 stayed where the potentials put them, and those tagged 2 moved as one body. The undoped stacks' and crystalline oxides' values were calculated beforehand in the DFT code, with the same PAW files. A threshold shift is the vacuum step of a blank, which is the same stack with a layer of HfO₂, less this stack's.", "check_against_measurements": "This method missed its check: for six elements, differences between mean shifts were 0.32 V off, where 0.25 was allowed and predicting no change gives 0.44. That supports a large change's direction, and not its size. The other quantities are unchecked. No measured shift was compared for Ce. No measured shift was compared for Sn.", "limits": "There is no silicon channel, gate metal or fixed charge, and the layer was put at the interface by hand. The potentials have no explicit long-range electrostatics. PET-MAD's energies favour large dipoles more than r²SCAN's do, so it probably exaggerates differences between layers. The slab's free faces can set its gap. The melt's height is fixed by an assumed volume for each oxide, which the added thickness mostly repeats.", "note": "This is one small glass. Its step scatters from glass to glass by 0.6 to 1.2 V, depending on the layer, so only the mean of many is a prediction. A state's shares are as the DFT code divides it among the atoms, and another division would give other shares.", "zero_of_the_shifts": "The blank only adds HfO₂ to HfO₂, which should shift nothing, yet its vacuum step lies 0.26 ± 0.05 V from that of the stack with no layer, for an unknown cause. So the zero of these shifts is unsure by about that much, and those from the blank were mostly more negative than the measured ones.", "threshold_shift_of_all_cells_V": {"mean": -0.331, "standard_error": 0.055, "cells": 119, "mean_from_the_stack_with_no_layer": -0.073}, "r2SCAN": {"vacuum_step_hafnia_less_silica_eV": -1.615, "slab_gap_eV": 1.684, "highest_filled_state_shares": {"O": 0.93, "Si": 0.0, "Hf": 0.03, "Sn": 0.01, "Ce": 0.03}, "lowest_empty_state_shares": {"O": 0.04, "Si": 0.0, "Hf": 0.0, "Sn": 0.0, "Ce": 0.96}, "threshold_shift_V": 0.22, "largest_force_left_eV_per_angstrom": 0.044, "dopants": {"Ce": {"effective_coordination_number": 4.95, "oxygen_bond_angstrom": 2.245, "share_of_its_oxygens_on_Si": 0.3, "share_of_its_oxygens_on_Hf": 0.6}, "Sn": {"effective_coordination_number": 4.42, "oxygen_bond_angstrom": 1.99, "share_of_its_oxygens_on_Si": 0.44, "share_of_its_oxygens_on_Hf": 0.38}}, "Si_O_Si_bridges": 42, "oxygens_on_one_Si": 12, "O_O_bonds": 0}, "structure_from_the_learned_potentials": {"cell_angstrom": [10.5, 10.5, 29.0], "elements": "O O Si O Si O O O O O Si Si O O O O O O O Si O O Si O O O O O Si O O O O Si O Si O Si O O Si O O O Si O O O Si O Si Si Si Si Si O O O O O O O O O Si Si Si Si O Si O Si O O O Hf O O O O O O O Hf Hf O O O O O Hf Hf O O O O O O Hf Hf O O Hf O Hf O O Hf Hf O Hf Hf O O Hf O Hf O O Hf O O O O O O Hf O Hf O O Hf O O O Hf O Hf Hf O O Hf Hf O O Sn Sn Ce O O O Ce O O O O Ce O O Sn Sn O O O O O Ce O", "tags": "111011001000011111000100110010101011101010011011010000000011000001111111212212121112222111212211112111111221122112221222212122221122111211222112111111111111111111111111", "positions_angstrom": [[0.912, 3.394, 11.414], [10.102, 4.18, 8.961], [1.432, 0.635, 9.145], [2.556, 7.418, 8.494], [4.957, 6.865, 13.159], [4.43, 3.929, 16.07], [2.048, 0.667, 7.666], [3.734, 3.728, 5.733], [1.435, 9.584, 9.627], [0.396, 8.59, 7.449], [4.088, 7.032, 8.143], [5.14, 9.681, 6.614], [4.251, 5.845, 7.056], [2.226, 5.49, 18.223], [4.609, 1.074, 11.977], [8.365, 3.381, 17.992], [0.099, 7.358, 9.793], [0.187, 4.157, 16.871], [7.866, 5.01, 7.344], [4.957, 4.532, 6.417], [5.914, 10.472, 7.816], [8.151, 0.049, 9.222], [1.022, 4.642, 8.307], [4.654, 8.32, 7.353], [7.955, 7.999, 16.703], [5.666, 7.134, 11.767], [7.579, 8.41, 7.645], [7.849, 2.363, 8.083], [5.088, 2.411, 15.893], [9.134, 9.117, 5.572], [9.22, 10.02, 14.856], [1.551, 3.405, 7.395], [7.446, 4.379, 9.668], [1.189, 8.236, 8.797], [3.517, 7.62, 13.427], [9.453, 6.895, 10.928], [4.972, 10.084, 14.264], [7.139, 3.821, 8.163], [2.109, 5.648, 12.025], [9.204, 5.132, 5.201], [2.178, 4.39, 11.041], [6.347, 9.361, 5.539], [3.873, 10.435, 5.941], [2.077, 4.905, 9.492], [5.439, 0.841, 13.379], [7.524, 7.031, 5.458], [9.738, 7.442, 12.439], [10.424, 1.224, 8.966], [2.306, 0.413, 6.083], [2.483, 1.308, 10.18], [7.704, 5.474, 5.795], [7.001, 9.549, 8.639], [0.225, 5.644, 5.589], [2.143, 3.384, 5.853], [7.676, 8.526, 6.019], [5.615, 3.677, 7.634], [6.231, 4.824, 5.389], [2.024, 1.841, 5.35], [5.175, 6.661, 9.321], [8.844, 2.485, 10.503], [0.423, 7.21, 5.132], [0.58, 5.734, 7.182], [1.295, 9.807, 5.417], [1.266, 4.502, 5.024], [0.193, 8.676, 5.857], [6.288, 7.377, 10.311], [8.998, 4.085, 10.153], [8.825, 1.522, 9.17], [7.907, 7.125, 10.365], [0.863, 2.539, 12.815], [2.244, 1.659, 12.802], [3.247, 1.833, 11.524], [9.094, 6.898, 22.141], [5.951, 7.464, 14.38], [7.345, 9.651, 23.915], [5.598, 8.362, 23.535], [3.876, 0.228, 20.31], [2.099, 4.378, 21.952], [0.407, 0.298, 20.312], [3.849, 1.968, 23.974], [5.51, 8.036, 18.33], [3.814, 5.312, 20.263], [3.783, 1.601, 16.449], [9.101, 3.12, 23.539], [0.346, 0.534, 22.441], [5.603, 4.37, 21.955], [0.35, 1.968, 23.968], [5.297, 2.176, 14.304], [5.062, 2.682, 19.122], [0.55, 1.359, 16.487], [9.096, 8.363, 23.534], [9.197, 9.605, 19.723], [3.842, 9.652, 23.909], [7.346, 7.211, 23.962], [2.054, 5.568, 15.363], [2.293, 2.741, 18.524], [0.296, 8.212, 19.953], [7.64, 8.33, 19.574], [7.346, 5.779, 22.435], [3.825, 1.242, 18.459], [2.272, 8.072, 18.142], [0.128, 3.065, 19.752], [5.673, 9.392, 19.835], [9.031, 5.861, 18.198], [2.059, 9.269, 19.878], [3.844, 7.213, 23.961], [3.847, 4.408, 23.907], [1.871, 4.309, 19.808], [0.463, 1.46, 18.542], [0.342, 9.654, 23.906], [3.845, 5.781, 22.435], [7.184, 6.86, 18.209], [7.329, 5.662, 20.201], [7.351, 1.966, 23.976], [3.847, 0.534, 22.447], [0.348, 4.409, 23.903], [3.853, 6.84, 18.593], [5.6, 9.621, 21.957], [2.097, 6.901, 22.137], [5.601, 3.116, 23.542], [2.1, 1.648, 22.153], [7.277, 0.265, 20.322], [5.596, 6.895, 22.145], [7.367, 3.091, 20.186], [2.094, 9.624, 21.951], [9.099, 4.373, 21.952], [2.1, 3.12, 23.537], [5.6, 1.645, 22.16], [8.771, 4.274, 16.201], [8.979, 0.843, 18.55], [9.097, 1.649, 22.155], [7.348, 0.532, 22.448], [5.513, 5.528, 18.248], [5.612, 0.219, 18.331], [0.937, 3.601, 14.042], [2.096, 8.365, 23.531], [4.115, 7.127, 16.353], [5.702, 4.35, 19.902], [0.346, 5.783, 22.43], [7.351, 4.407, 23.91], [9.091, 9.624, 21.955], [7.142, 1.74, 18.647], [9.006, 4.345, 19.724], [0.347, 7.213, 23.957], [6.414, 2.17, 16.74], [3.854, 8.704, 15.064], [5.259, 5.655, 15.574], [1.95, 3.516, 16.093], [9.438, 5.247, 11.191], [8.458, 2.865, 14.933], [10.236, 9.282, 17.83], [0.939, 6.123, 13.764], [7.127, 5.573, 16.203], [2.093, 0.171, 18.416], [0.171, 7.844, 15.586], [7.02, 0.647, 13.02], [8.417, 7.66, 14.788], [4.856, 5.324, 13.644], [6.218, 8.936, 9.899], [0.418, 9.869, 16.015], [8.612, 1.197, 13.997], [10.137, 1.517, 12.846], [3.816, 8.152, 20.156], [3.489, 3.43, 11.239], [9.384, 5.714, 14.776], [0.314, 5.52, 20.242], [0.429, 7.021, 17.914], [2.317, 9.758, 15.51]]}, "structure_after_r2SCAN": {"cell_angstrom": [10.5, 10.5, 29.0], "elements": "O O Si O Si O O O O O Si Si O O O O O O O Si O O Si O O O O O Si O O O O Si O Si O Si O O Si O O O Si O O O Si O Si Si Si Si Si O O O O O O O O O Si Si Si Si O Si O Si O O O Hf O O O O O O O Hf Hf O O O O O Hf Hf O O O O O O Hf Hf O O Hf O Hf O O Hf Hf O Hf Hf O O Hf O Hf O O Hf O O O O O O Hf O Hf O O Hf O O O Hf O Hf Hf O O Hf Hf O O Sn Sn Ce O O O Ce O O O O Ce O O Sn Sn O O O O O Ce O", "tags": "111011001000011111000100110010101011101010011011010000000011000001111111212212121112222111212211112111111221122112221222212122221122111211222112111111111111111111111111", "positions_angstrom": [[0.893, 3.447, 11.297], [10.1, 4.194, 8.961], [1.394, 0.634, 9.123], [2.556, 7.418, 8.494], [4.975, 6.986, 13.057], [4.178, 4.043, 15.872], [2.048, 0.667, 7.666], [3.734, 3.728, 5.733], [1.408, 9.589, 9.628], [0.396, 8.59, 7.449], [4.088, 7.032, 8.143], [5.14, 9.681, 6.614], [4.251, 5.845, 7.056], [1.919, 5.707, 17.985], [4.522, 1.06, 11.844], [8.121, 3.53, 17.767], [0.123, 7.332, 9.758], [-0.06, 4.241, 16.672], [7.866, 5.01, 7.344], [4.957, 4.532, 6.417], [5.914, 10.472, 7.816], [8.136, 0.05, 9.246], [1.022, 4.642, 8.307], [4.654, 8.32, 7.353], [7.826, 8.162, 16.578], [5.894, 7.07, 11.761], [7.579, 8.41, 7.645], [7.849, 2.363, 8.083], [4.857, 2.547, 15.642], [9.134, 9.117, 5.572], [9.068, 10.119, 14.661], [1.551, 3.405, 7.395], [7.443, 4.376, 9.668], [1.189, 8.236, 8.797], [3.58, 7.84, 13.098], [9.429, 6.91, 10.823], [4.95, 10.287, 14.256], [7.139, 3.821, 8.163], [2.055, 5.701, 11.972], [9.204, 5.132, 5.201], [2.177, 4.446, 10.993], [6.347, 9.361, 5.539], [3.873, 10.435, 5.941], [2.1, 4.951, 9.447], [5.366, 0.968, 13.24], [7.524, 7.031, 5.458], [9.655, 7.525, 12.32], [10.393, 1.222, 8.928], [2.306, 0.413, 6.083], [2.394, 1.358, 10.161], [7.704, 5.474, 5.795], [7.001, 9.549, 8.639], [0.225, 5.644, 5.589], [2.143, 3.384, 5.853], [7.676, 8.526, 6.019], [5.615, 3.677, 7.634], [6.231, 4.824, 5.389], [2.024, 1.841, 5.35], [5.157, 6.654, 9.332], [8.841, 2.493, 10.502], [0.423, 7.21, 5.132], [0.58, 5.734, 7.182], [1.295, 9.807, 5.417], [1.266, 4.502, 5.024], [0.193, 8.676, 5.857], [6.324, 7.358, 10.249], [8.998, 4.093, 10.146], [8.807, 1.522, 9.169], [7.94, 7.114, 10.169], [0.793, 2.608, 12.697], [2.215, 1.806, 12.781], [3.191, 1.895, 11.466], [8.787, 7.114, 21.871], [5.85, 7.664, 14.316], [7.038, 9.867, 23.645], [5.29, 8.578, 23.265], [3.563, 0.45, 20.044], [1.792, 4.594, 21.682], [0.123, 0.516, 20.032], [3.542, 2.184, 23.704], [5.25, 8.201, 18.101], [3.526, 5.537, 19.991], [3.552, 1.724, 16.183], [8.794, 3.335, 23.269], [0.039, 0.75, 22.171], [5.296, 4.586, 21.685], [0.043, 2.184, 23.698], [5.128, 2.357, 14.06], [4.769, 2.887, 18.854], [0.315, 1.492, 16.196], [8.788, 8.579, 23.264], [8.908, 9.814, 19.473], [3.535, 9.868, 23.639], [7.039, 7.426, 23.692], [1.903, 5.664, 15.141], [2.017, 2.935, 18.258], [-0.009, 8.407, 19.72], [7.358, 8.535, 19.352], [7.039, 5.995, 22.165], [3.544, 1.436, 18.208], [1.978, 8.291, 17.892], [-0.152, 3.256, 19.483], [5.388, 9.588, 19.578], [8.772, 6.008, 17.987], [1.747, 9.494, 19.608], [3.537, 7.428, 23.691], [3.539, 4.623, 23.637], [1.571, 4.508, 19.545], [0.154, 1.653, 18.245], [0.035, 9.869, 23.636], [3.538, 5.997, 22.165], [6.932, 7.037, 18.01], [7.006, 5.869, 19.914], [7.044, 2.182, 23.706], [3.54, 0.75, 22.177], [0.041, 4.625, 23.633], [3.541, 7.068, 18.342], [5.293, 9.837, 21.687], [1.79, 7.116, 21.867], [5.294, 3.332, 23.272], [1.792, 1.864, 21.883], [6.977, 0.477, 20.061], [5.289, 7.11, 21.875], [7.052, 3.304, 19.933], [1.787, 9.84, 21.681], [8.792, 4.589, 21.682], [1.792, 3.336, 23.267], [5.293, 1.861, 21.89], [8.538, 4.402, 15.98], [8.683, 1.026, 18.288], [8.79, 1.865, 21.885], [7.041, 0.747, 22.178], [5.196, 5.702, 17.91], [5.32, 0.4, 18.077], [0.702, 3.715, 13.877], [1.788, 8.58, 23.261], [3.836, 7.33, 16.125], [5.389, 4.553, 19.63], [0.039, 5.999, 22.16], [7.044, 4.623, 23.64], [8.784, 9.84, 21.685], [6.856, 1.931, 18.411], [8.728, 4.515, 19.487], [0.04, 7.429, 23.687], [6.183, 2.344, 16.497], [3.726, 8.874, 14.788], [5.018, 5.795, 15.551], [1.752, 3.649, 15.883], [9.42, 5.276, 11.184], [8.274, 3.003, 14.686], [10.023, 9.53, 17.613], [0.715, 6.206, 13.582], [6.933, 5.75, 16.028], [1.81, 0.376, 18.121], [-0.021, 7.959, 15.446], [6.935, 0.781, 12.862], [8.201, 7.813, 14.633], [4.784, 5.482, 13.602], [6.217, 8.927, 9.897], [0.279, 9.989, 15.794], [8.536, 1.318, 13.817], [10.118, 1.523, 12.722], [3.52, 8.38, 19.896], [3.481, 3.483, 11.186], [9.195, 5.874, 14.641], [0.024, 5.711, 19.985], [0.121, 7.209, 17.7], [2.079, 9.836, 15.028]]}, "run_times": ["melt and quench of 2 cells with the learned potential PET-MAD, 64 runs (168 atoms): 2,200 to 5,643 s each on 4 vCPUs (AMD EPYC, Intel Xeon).", "r²SCAN relaxation, 127 runs (168 atoms): 482 to 7,716 s each on 16 vCPUs (AMD EPYC, Intel Xeon).", "HSE06 single point, 4 runs (168 atoms): 494 to 1,278 s each on 16 vCPUs (AMD EPYC, Intel Xeon)."]}